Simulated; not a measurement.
{"formula": "BaIrGa4", "space_group": "Pmma", "property": "electric field gradients and quadrupole couplings", "method": {"name": "r²SCAN", "program": "dft", "known_error": "These runs use's own PAW data, which differ from the ground state's."}, "notes": ["The gradients are for atoms at rest. Vzz is the tensor's principal value of largest size. A coupling is the size of eQVzz/h, for the isotope's tabulated quadrupole moment Q (Stone, IAEA, INDC(NDS)-0833, 2021). A site's number counts its element's sites in the structure's order.", "Spin–orbit coupling is left out, which can move the gradients at and beside Ir. In our tests it moved some heavy elements' by next to nothing, and Bi's in Bi₂Se₃ by over half."], "caution": "Some of these results are doubtful; see the notes after them.", "values": {"sites": {"Ba": {"Vzz_1e21_V_per_m2": -7.05, "asymmetry": 0.64, "isotope": "137Ba", "quadrupole_coupling_size_MHz": 40.2, "highest_NQR_line_MHz": 21.4}, "Ir": {"Vzz_1e21_V_per_m2": 5.03, "asymmetry": 0.34, "Vzz_axis": "along c", "isotope": "191Ir", "quadrupole_coupling_size_MHz": 99.3, "highest_NQR_line_MHz": 50.6}, "Ga1": {"Vzz_1e21_V_per_m2": -20.5, "asymmetry": 0.17, "isotope": "69Ga", "quadrupole_coupling_size_MHz": 84.7, "highest_NQR_line_MHz": 42.6}, "Ga2": {"Vzz_1e21_V_per_m2": 3.12, "asymmetry": 0.64, "isotope": "69Ga", "quadrupole_coupling_size_MHz": 12.9, "highest_NQR_line_MHz": 6.89}, "Ga3": {"Vzz_1e21_V_per_m2": 8.42, "asymmetry": 0.76, "isotope": "69Ga", "quadrupole_coupling_size_MHz": 34.8, "highest_NQR_line_MHz": 19.0}}}, "structure": {"cell": {"a": 7.914, "b": 4.156, "c": 7.746}, "sites": [["Ba", "2e", 0.25, 0, 0.3948], ["Ir", "2e", 0.25, 0, 0.8312], ["Ga", "2a", 0, 0, 0], ["Ga", "2f", 0.25, 0.5, 0.0607], ["Ga", "4j", 0.0704, 0.5, 0.7345]], "relaxed_in": "r²SCAN", "starting_structure": "a calculated one, made by putting other elements into a structure from the Materials Project or the Crystallography Open Database and relaxing it with the learned potential PET-OMat"}, "ground_state": {"method": "r²SCAN", "program": "dft", "energy_above_hull_meV_per_atom": 36, "magnetic_order": "none"}, "notes_on_the_results": {"notes": ["At Ir, a coarser mesh of k-points changes the gradient by 11%.", "By Löwdin's projections in the DFT code, Ir's d orbitals hold 8.08 electrons, and dxy + dx²−y² − (dxz + dyz)/2 − dz² is −0.07, with z along the axis of Vzz. These counts move charge from anions to cations, so they compare only between sites with like neighbours, and to about 0.03 electron. A positive imbalance makes Vzz more positive, but uneven p orbitals, which aren't counted, often outweigh it.", "The gradient at Ir is less sure than the known error says.", "At Ba, Ga1, Ga2 and Ga3, a coarser mesh of k-points may change the gradient by up to a quarter, or by 0.04 × 10²¹ V/m² where it is small."]}, "run_times": {"this_property": ["r²SCAN single point with electric field gradients (12 atoms, 728 k-points): 49 s on 4 vCPUs (Intel Xeon).", "r²SCAN single point with electric field gradients on a coarser k-mesh as a check (12 atoms, 350 k-points): 33 s on 4 vCPUs (Intel Xeon).", "r²SCAN single point (12 atoms, 350 k-points): 15 s on 16 vCPUs (AMD EPYC).", "Together these used 9.5 vCPU-minutes."]}}